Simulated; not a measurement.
{"material": "LaCoSi3", "space_group": "I4mm (107)", "method": "Plane-wave PAW DFT in our DFT code, on a perfect, fully ordered crystal, which may really be disordered, or stable only at another pressure or temperature. The main method, r²SCAN, relaxed it at 0 K within its space group, and searched its primitive cell for a lower electronic or magnetic state. Its Fermi surface is in r²SCAN, PBEsol, LAK (the meta-GGA of Lebeda, Aschebrock and Kümmel), HSE06 and r²SCAN with spin–orbit coupling, all from that structure and any moments, with no further search. Spin–orbit coupling is left out unless it's named. The interpolated bands were cut into sheets at a row of energies, for a thermal mean at 295 K, and Chambers's formula was summed over the electrons' semiclassical orbits on them, without magnetic breakdown. Except in any section on phonons, the scattering isn't calculated. Every state is assumed to have either the same mean free path λ or the same relaxation time, whose size then cancels from the weak-field Hall coefficient.", "definitions": "The Hall tensor R is that of E = (R B) × J, and is negative for electrons. Its mean is a third of its trace. The Hall density is 1/|eR|, from that mean, and counts the carriers only for a single round pocket. ρλ is the resistivity times an equal path, and its mean is that of the mean conductivity. The Hall mobility is the size of the mean R over the mean resistivity, so in an anisotropic metal it mixes directions. It's left out where the anisotropy is extreme, or puts it above the mobility for every choice of axes. The ballistic conductance is per area of the named plane. x lies along a, y in the plane of a and b, and z at right angles to both.", "tests": "Our tests, as shares of a Hall tensor's largest component (or of 0.5e-10 m³/C, if that is more), for assumed scattering: in the main method, finer meshes and sheets moved about 4,000 metals' tensors at 0 K by a median 0.3%, about one in 100 by over 10%, and the worst by 56%. Our own sum over the triangles stands in for the orbits where the usual sheets failed, where ρλ differs over tenfold between directions, or where the tensors at 0 and 295 K lie very far apart. In PBEsol, VASP with BoltzTraP2 repeated 131 cells of up to 8 atoms within a median 2.5% for equal paths and 5% for equal times, though a tenth were over about 20% off, and the worst 73%. The finer settings moved the mean transverse magnetoresistance at 100 T nm by a median 0.3% of itself and up to 20%, where it's over 0.001%. HSE06's k-mesh is twice as coarse as the others', and neither it nor the phonons' meshes were tested.", "lab_check": "Our Hall coefficients missed their lab check, which was fixed beforehand for equal paths. In 15 nonmagnetic compounds at room temperature, two of them silicides and none an aluminide, the main method's differed from the measured ones by a median 59%, with one sign wrong, and 5 of 14 elements' signs were wrong too. For equal times the compounds' differed by 57%, with no sign wrong. With the phonons' own scattering they differed by 39%, with no sign wrong, in the 14 that gave a value. Most of the measurements are of films or were read off figures, and three doubtful ones were left out. Other studies of three of our worst misses, which we looked for only afterwards, differ from those used by up to tenfold and lie nearer to ours, so these figures may overstate our errors up to twofold.", "series": ["Crystals in I4mm with 1 La, 1+2 Si and 1 X in the primitive cell: Hall coefficients"], "doubts": ["Some of these results are doubtful; see the notes after them."], "with_the_phonons'_scattering": "Its phonons weren't calculated, so its stability is unchecked too.", "Hall_coefficient_at_295_K_for_assumed_scattering_1e-10_m3_C": {"r²SCAN": {"equal_mean_free_paths": {"field along a": 0.791, "field along c": 0.697, "mean": 0.76}, "equal_relaxation_times": {"field along a": 0.804, "field along c": 0.723, "mean": 0.777}}, "PBEsol": {"equal_mean_free_paths": {"field along a": 0.357, "field along c": 1.35, "mean": 0.689}, "equal_relaxation_times": {"field along a": 0.904, "field along c": 1.62, "mean": 1.14}}, "LAK": {"equal_mean_free_paths": {"field along a": 1.24, "field along c": 0.38, "mean": 0.952}, "equal_relaxation_times": {"field along a": 0.744, "field along c": 0.212, "mean": 0.566}}, "HSE06": {"equal_mean_free_paths": {"field along a": 0.601, "field along c": -0.445, "mean": 0.252}, "equal_relaxation_times": {"field along a": 0.248, "field along c": -0.415, "mean": 0.027}}, "r²SCAN with spin–orbit coupling": {"equal_mean_free_paths": {"field along a": 0.873, "field along c": 0.522, "mean": 0.756}, "equal_relaxation_times": {"field along a": 0.877, "field along c": 0.427, "mean": 0.727}}}, "its_mean_for_equal_paths": {"sign": "All 5 methods with a value have it positive, though they share that assumption.", "range_across_methods_1e-10_m3_C": 0.7, "as_percent_of_their_mean_size": 100.0}, "from_that_mean": {"r²SCAN": {"sign": "as of holes", "Hall_density_1e22_per_cm3": 8.22, "Hall_density_per_atom": 1.38, "Hall_mobility_for_each_nm_of_path_cm2_V_s": 0.426}, "PBEsol": {"sign": "as of holes", "Hall_density_1e22_per_cm3": 9.05, "Hall_density_per_atom": 1.52, "Hall_mobility_for_each_nm_of_path_cm2_V_s": 0.387}, "LAK": {"sign": "as of holes", "Hall_density_1e22_per_cm3": 6.55, "Hall_density_per_atom": 1.1, "Hall_mobility_for_each_nm_of_path_cm2_V_s": 0.529}, "HSE06": {"sign": "as of holes", "Hall_density_1e22_per_cm3": 24.7, "Hall_density_per_atom": 4.14, "Hall_mobility_for_each_nm_of_path_cm2_V_s": 0.144}, "r²SCAN with spin–orbit coupling": {"sign": "as of holes", "Hall_density_1e22_per_cm3": 8.26, "Hall_density_per_atom": 1.38, "Hall_mobility_for_each_nm_of_path_cm2_V_s": 0.422}}, "by_band_in_r²SCAN_for_equal_paths": {"about": "The bands near the Fermi level, upwards in energy, but for those with next to no part. Two that a screw axis sticks together on a face of the zone count as one.", "bands": [{"percent_of_the_conductivity": 10.6, "part_of_the_mean_Hall_coefficient_1e-10_m3_C": 1.61}, {"percent_of_the_conductivity": 35.2, "part_of_the_mean_Hall_coefficient_1e-10_m3_C": 2.07}, {"percent_of_the_conductivity": 54.2, "part_of_the_mean_Hall_coefficient_1e-10_m3_C": -2.92}]}, "magnetoresistance": {"about": "The rise of the resistivity in a field, in % and to no finer than 0.001, for equal paths. It depends only on the field times the path. A mean is over fields and currents along x, y and z. These values have no lab check.", "transverse_mean": {"r²SCAN": {"100 T nm": 0.78, "1000 T nm": 31.0}, "PBEsol": {"100 T nm": 0.94, "1000 T nm": 34.0}, "LAK": {"100 T nm": 0.73, "1000 T nm": 30.0}, "HSE06": {"100 T nm": 0.71, "1000 T nm": 31.0}, "r²SCAN with spin–orbit coupling": {"100 T nm": 0.76, "1000 T nm": 31.0}}, "longitudinal_mean": {"r²SCAN": {"100 T nm": 0.35, "1000 T nm": 12.0}, "PBEsol": {"100 T nm": 0.37, "1000 T nm": 11.0}, "LAK": {"100 T nm": 0.33, "1000 T nm": 11.0}, "HSE06": {"100 T nm": 0.3, "1000 T nm": 10.0}, "r²SCAN with spin–orbit coupling": {"100 T nm": 0.35, "1000 T nm": 12.0}}, "in_r²SCAN_at_100_T_nm": {"field along x": {"current along x": 0.42, "current along y": 0.72, "current along z": 0.6}, "field along y": {"current along x": 0.72, "current along y": 0.42, "current along z": 0.6}, "field along z": {"current along x": 1.0, "current along y": 1.0, "current along z": 0.19}}}, "Fermi_surface": {"r²SCAN": {"rho_lambda_1e-16_ohm_m2": {"along a": 17.3, "along c": 19.0, "mean": 17.8}, "mean_speed_1e5_m_s": 5.37, "ballistic_conductance_1e15_S_m2": {"(001)": 0.373, "(100)": 0.417, "(110)": 0.431, "(101)": 0.425, "(111)": 0.429}}, "PBEsol": {"rho_lambda_1e-16_ohm_m2": {"along a": 16.9, "along c": 20.0, "mean": 17.8}, "mean_speed_1e5_m_s": 4.95, "ballistic_conductance_1e15_S_m2": {"(001)": 0.36, "(100)": 0.422, "(110)": 0.437, "(101)": 0.428, "(111)": 0.436}}, "LAK": {"rho_lambda_1e-16_ohm_m2": {"along a": 17.5, "along c": 18.9, "mean": 18.0}, "mean_speed_1e5_m_s": 5.55, "ballistic_conductance_1e15_S_m2": {"(001)": 0.373, "(100)": 0.413, "(110)": 0.426, "(101)": 0.419, "(111)": 0.423}}, "HSE06": {"rho_lambda_1e-16_ohm_m2": {"along a": 16.4, "along c": 20.2, "mean": 17.5}, "mean_speed_1e5_m_s": 6.8, "ballistic_conductance_1e15_S_m2": {"(001)": 0.362, "(100)": 0.434, "(110)": 0.447, "(101)": 0.434, "(111)": 0.443}}, "r²SCAN with spin–orbit coupling": {"rho_lambda_1e-16_ohm_m2": {"along a": 17.4, "along c": 19.1, "mean": 17.9}, "mean_speed_1e5_m_s": 5.36, "ballistic_conductance_1e15_S_m2": {"(001)": 0.372, "(100)": 0.414, "(110)": 0.43, "(101)": 0.422, "(111)": 0.428}}}, "at_0_K": {"Hall_coefficient_1e-10_m3_C": {"r²SCAN": {"equal_mean_free_paths": {"field along a": 0.794, "field along c": 0.591, "mean": 0.727}, "equal_relaxation_times": {"field along a": 0.808, "field along c": 0.656, "mean": 0.757}}}, "largest_change_of_a_component_with_finer_meshes_and_sheets_in_r²SCAN": {"equal_mean_free_paths": {"1e-10_m3_C": 0.001, "percent_of_the_largest_component": 0.2}, "equal_relaxation_times": {"1e-10_m3_C": 0.002, "percent_of_the_largest_component": 0.2}}}, "copper_calculated_likewise": {"Hall_coefficient_at_295_K_1e-10_m3_C": {"with_the_phonons'_scattering": {"r²SCAN": -0.399, "PBEsol": -0.389, "RPBE": -0.477}, "equal_mean_free_paths": {"r²SCAN": -0.357, "PBEsol": -0.358, "LAK": -0.35, "HSE06": -0.375}, "equal_relaxation_times": {"r²SCAN": -0.452, "PBEsol": -0.453, "LAK": -0.444, "HSE06": -0.472}}, "transverse_magnetoresistance_at_100_T_nm_percent": {"r²SCAN": 0.027, "PBEsol": 0.027, "LAK": 0.027, "HSE06": 0.028}}, "structure_in_r²SCAN": {"conventional_cell": {"lengths_A": [4.1677, 4.1677, 9.6406], "angles_deg": [90.0, 90.0, 90.0]}, "primitive_vectors_A": [[-2.0838, 2.0838, 4.8203], [2.0838, -2.0838, 4.8203], [2.0838, 2.0838, -4.8203]], "fractional_sites": [["La", 0.0, 0.0, 0.0], ["Co", 0.3427, 0.3427, 0.0], ["Si", 0.5795, 0.5795, 0.0], ["Si", 0.7434, 0.2434, 0.5], ["Si", 0.2434, 0.7434, 0.5]]}, "notes_on_the_results": {"doubts": ["In r²SCAN its bands' parts of the mean Hall coefficient for equal paths nearly cancel, so unequal scattering could change even its sign."]}, "run_times": ["r²SCAN relaxation of the crystal, with a search for lower electronic states, in our DFT code (5 atoms): 797 s on 32 vCPUs (Intel Xeon).", "r²SCAN Fermi sheets at 295 K, with their orbits in a magnetic field, in our DFT code (5 atoms): 127 s on 16 vCPUs (Intel Xeon).", "r²SCAN Fermi sheets at 0 K, with their orbits in a magnetic field, in our DFT code, 2 runs (5 atoms): 24 to 154 s each on 16 vCPUs (AMD EPYC, Intel Xeon).", "PBEsol Fermi sheets at 295 K, with their orbits in a magnetic field, in our DFT code (5 atoms): 131 s on 16 vCPUs (Intel Xeon).", "LAK Fermi sheets at 295 K, with their orbits in a magnetic field, in our DFT code (5 atoms): 96 s on 16 vCPUs (Intel Xeon).", "HSE06 Fermi sheets at 295 K, with their orbits in a magnetic field, in our DFT code (5 atoms): 179 s on 16 vCPUs (Intel Xeon).", "r²SCAN with spin–orbit coupling Fermi sheets at 295 K, with their orbits in a magnetic field, in our DFT code (5 atoms): 175 s on 16 vCPUs (Intel Xeon)."]}